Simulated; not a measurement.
{"formula": "MgCo2S4", "space_group": "Fd-3m", "property": "spin–orbit splittings at the band edges", "method": {"name": "r²SCAN with spin–orbit coupling", "program": "dft", "known_error": "In our tests on 11 semiconductors with no atom heavier than tellurium, r²SCAN's split-off energies were typically 5% under the measured ones (in Carrier and Wei, arXiv:cond-mat/0403409), while its gaps are usually too narrow, and its spin splittings have had only one test against measurement (Sakano et al., arXiv:1205.3005)."}, "notes": ["The bands, and so the gap, were made self-consistent with spin–orbit coupling, with no atom moved.", "The crystal has an inversion, which with time reversal keeps every level twofold, so no band's spins are split.", "Coordinates of k are in the reciprocal axes of the conventional cell.", "The remaining notes are on the crystal's structure and ground state.", "The gap in r²SCAN is typically 20 to 30% too narrow, by our tests."], "values": {"r²SCAN_gap_without_the_coupling_eV": 1.15, "r²SCAN_gap_with_the_coupling_eV": 1.14, "valence_top_at": "near k = (0.5, 0, 0)", "conduction_bottom_at": "near k = (1, 0.04, 0.04)", "valence_spin_splitting_meV": 0, "valence_spin_splitting_coefficient_α_eV_Å": 0, "conduction_spin_splitting_meV": 0, "conduction_spin_splitting_coefficient_α_eV_Å": 0}, "structure": {"origin_choice": 2, "cell": {"a": 9.758}, "sites": [["Mg", "8a", 0.125, 0.125, 0.125], ["Co", "16d", 0.5, 0.5, 0.5], ["S", "32e", 0.2674, 0.2674, 0.2674]], "relaxed_in": "r²SCAN", "starting_structure": "a calculated one from the Materials Project"}, "ground_state": {"method": "r²SCAN", "program": "dft", "energy_above_hull_meV_per_atom": 71, "magnetic_order": "none"}, "notes_on_the_results": {"notes": ["Without the coupling, neither edge is a threefold level that lies clear of the other bands, so no split-off energy is given."]}, "run_times": {"this_property": ["r²SCAN+SOC single point with band energies (14 atoms, 4×4×4 k-mesh, with a search for the band edges over many further k-points): 8 s on 16 vCPUs (AMD EPYC)."]}}